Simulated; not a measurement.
{"formula": "In3GaO6", "space_group": "R-3", "property": "point defect", "of": {"defect": "Mg on Ga's site", "site": ["Ga", "3a", 0, 0, 0]}, "method": {"name": "DD-RSH-CAM supercell at one k-point, with the atoms held where r²SCAN left them after a search in PBEsol, and corrected for its size", "program": "VASP 6.6.1, with our DFT code for the band gap and the permittivities, and pydefect 0.10.1 for the correction", "known_error": "Four deep acceptors' levels were 0.4 to 1.2 eV deeper than measured."}, "notes": ["This Mg has no valence electron left to give once the defect's charge is −1, so at +1 the further holes are on the host's atoms, some of which may have formed a new bond. Only the nearest neighbours are listed, so longer bonds may be left out.", "In our tests on nine oxides of Zn, Cd or main-group metals, DD-RSH-CAM's gap was always wider than the measured one, by 0.7 eV on average. So this gap may be too wide, and levels may lie nearer one edge or both than is given.", "The remaining notes are on the crystal's structure and ground state.", "The gap of an oxide of Zn, Cd, In or tetravalent Sn in r²SCAN is often half the real one."], "caution": "Some of these results are doubtful; see the notes after them.", "structure": {"cell": {"a": 8.94, "c": 10.578}, "sites": [["In", "18f", 0.0426, 0.2667, 0.2067], ["Ga", "3a", 0, 0, 0], ["Ga", "3b", 0, 0, 0.5], ["O", "18f", 0.0241, 0.2036, 0.4026], ["O", "18f", 0.0268, 0.185, 0.883]], "relaxed_in": "r²SCAN", "starting_structure": "a calculated one from the Alexandria database"}, "values": {"host_band_gap_eV": 4.09, "stable_charges": [1, -1], "further_charges_may_be_stable": true, "transition_levels": [{"charges": "+1/-1", "above_valence_band_eV": 1.31, "below_conduction_band_eV": 2.78}]}, "ground_state": {"method": "r²SCAN", "program": "our DFT code", "energy_above_hull_meV_per_atom": 20, "magnetic_order": "none"}, "notes_on_the_results": {"notes": ["Charges from +1 to −1 were calculated, in a supercell of 80 atoms whose images lie 10.6 Å apart. There, at one mean-value k-point, away from Γ, VASP relaxed eight defect structures with PBEsol, and then, with r²SCAN, the best at each charge that the defect held. A relaxation stops, often at its first step in the second functional, once it is predicted to gain under 4 meV more in the first or 8 meV in the second, and that gain is counted. One that runs out of steps may have up to 50 meV left. The size correction (after Kumagai and Oba) uses a static permittivity of 10.4 to 11.8 by axis. Of two sites it is on the one that is lowest at a charge of −1, by 0.01 eV in PBEsol. Its other charges were started only there, and on another site its levels may differ.", "VASP then ran DD-RSH-CAM on three of the defect's structures and on the perfect cell, with the atoms held. Those are the states that were stable in r²SCAN or might become so, and the hybrid hasn't tested any other charge. The valence-band top is the perfect cell's highest level, moved by r²SCAN's step from its k-point to the true top, and the gap of 4.1 eV is DD-RSH-CAM's by our DFT code. DD-RSH-CAM's share of exact exchange falls from 100% at short range to 24% at long range, which is the inverse of the crystal's electronic permittivity, and is half way between at 0.3 Å.", "As the Fermi level rises through the gap, the defect's charge goes from +1 to −1. (+1/−1) lies 1.31 eV above the valence-band top and 2.78 eV below the conduction-band bottom. It takes more than one electron at once, but there the charge 0 lies 0.00 eV higher, so near that a negative U isn't shown.", "Counting from the valence-band top, the study from r²SCAN's energies, in HSE06's gap of 3.0 eV, has (+1/0) unsettled at 0.05 eV; (0/−1) at 0.74 eV. That puts (0/−1) 2.25 eV below HSE06's conduction-band bottom. That study's energy at a charge of 0 isn't plain r²SCAN's, whose self-interaction tends to spread a carrier. The trapped hole's energy is taken from its orbital, as calculated in the same structure without that carrier.", "At a charge of −1, it has 6 O at 2.04 Å, where Ga had 6 O at 1.98 Å. At a charge of +1, it has 6 O at 1.94 to 2.06 Å, where Ga had 6 O at 1.98 Å.", "At a charge of +1, DD-RSH-CAM leaves a force of 1.4 eV/Å, net of any in the perfect cell, on an atom, so that state might gain up to some tenths of an eV by relaxing. With self-interaction taken out, the study in r²SCAN traps a hole 0.74 eV from the valence-band top, at a charge of 0. Methods can differ by half an eV or more on such a carrier, even on one structure."]}, "run_times": {"this_property": ["Our DFT code, r²SCAN DFPT permittivity and Born charges with their ground state (20 atoms, 54 k-points, further k-points of its own for the field's response): 44 s on 16 vCPUs (AMD EPYC).", "Our DFT code, RPA@r²SCAN dielectric matrix at one q-point with its ground state (20 atoms, 4 k-points, 1,018 empty bands, 150 eV screening cutoff): 20 s on 16 vCPUs (AMD EPYC).", "Our DFT code, DD-RSH-CAM single point (20 atoms, 54 k-points): 71 s on 16 vCPUs (AMD EPYC).", "Our DFT code, DD-RSH-CAM's screened stand-in single point with band energies (20 atoms, 54 k-points, bands at 2 k-points): 1.7 min on 16 vCPUs (AMD EPYC).", "Our DFT code, r²SCAN single point (20 atoms, 54 k-points): 14 s on 4 vCPUs (Intel Xeon).", "Our DFT code, HSE06 single point with band energies (20 atoms, 54 k-points, bands at 2 k-points): 84 s on 16 vCPUs (AMD EPYC).", "Our DFT code, r²SCAN single point with band energies (20 atoms, 81 k-points, bands at 4 k-points): 14 s on 4 vCPUs (AMD EPYC).", "Our DFT code, r²SCAN DFPT Γ-point phonons, permittivity and Born charges with their ground state (20 atoms, 54 k-points, further k-points of its own for the field's response): 79 s on 16 vCPUs (AMD EPYC).", "pydefect, finite-size charge corrections, 15 runs: 2 to 4 s each on 4 vCPUs, summing to 38 s.", "Its runs, timed or not, include those on the perfect crystal, and the semilocal search for the defect's structures."]}}